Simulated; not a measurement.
{"formula": "CoMnCr2Se6", "space_group": "R3", "property": "plasma frequency and Fermi velocity", "method": {"name": "r²SCAN", "program": "The DFT code and BoltzTraP2 26.3.1", "known_error": "In our tests on 28 metals, its plasma frequencies missed the measured ones by 13% in the median and were mostly too high, most of all in the magnets Fe and FeSn, at 1.7 and 2.6 times the measured."}, "notes": ["BoltzTraP2 interpolated the bands from 568 irreducible k-points. The sums over the Fermi surface are at 300 K, without spin–orbit coupling. The plasma frequency is Drude's, unscreened. All electrons are taken to have one mean free path λ, which isn't calculated. Correlations that make electrons heavier are left out.", "These are the figures of the magnetic order that is given, and can change much with that order.", "The remaining notes are on the crystal's structure and ground state.", "Without a U, r²SCAN can turn an insulating sulfide or selenide with moments into a metal, as r²SCAN did GaV₄S₈ in our tests, though most such metals had no gap in HSE06 either.", "r²SCAN can give a metal moments that are too large, or that the real one lacks, and can choose the wrong order."], "caution": "The crystal's structure or ground state is in some doubt; see the notes after the results.", "values": {"plasma_frequency_eV": 1.49, "rms_fermi_velocity_1e5_m_per_s": 2.22, "resistivity_times_mean_free_path_1e-16_ohm_m2": 53.1, "lowest_plasma_frequency_eV": 1.34, "highest_plasma_frequency_eV": 1.75, "resistivity_times_mean_free_path_along_best_axis_1e-16_ohm_m2": 40.9, "resistivity_times_mean_free_path_along_worst_axis_1e-16_ohm_m2": 62.4, "spin_polarisation_of_current_percent": 97}, "structure": {"cell": {"a": 6.323, "c": 16.8}, "sites": [["Co", "3a", 0, 0, 0], ["Mn", "3a", 0, 0, 0.4981], ["Cr", "3a", 0, 0, 0.1892], ["Cr", "3a", 0, 0, 0.6872], ["Se", "9b", 0.003, 0.697, 0.0904], ["Se", "9b", 0.0098, 0.3556, 0.2614]], "relaxed_in": "r²SCAN", "starting_structure": "a calculated one from the Alexandria database"}, "ground_state": {"method": "r²SCAN", "program": "dft", "energy_above_hull_meV_per_atom": 93, "magnetic_order": "ferromagnetic"}, "notes_on_the_results": {"notes": ["The plasma frequency is 1.34 eV in the ab plane and 1.75 along c, with a root mean square of 1.49.", "The resistivity times λ is 62.4 × 10⁻¹⁶ Ω m² in the ab plane and 40.9 along c, with a harmonic mean of 53.1.", "The mean plasma frequency is 1.48 eV for the majority spin and 0.18 eV for the minority spin, which add in squares. In these sums the two spins have 0.33 and 0.00 states per eV and atom. With one relaxation time, the current's spin polarisation is 97%, in favour of the majority spin.", "The remaining notes are on the crystal's structure and ground state.", "The Co and Mn ions lie on a symmetry axis and, by a rough count from the net moment, may have their d level partly filled, and no run started from a Jahn–Teller distortion that alternates from ion to ion. So r²SCAN could have missed a gap that needs such a distortion, or an order of the orbitals or charges."]}, "run_times": {"this_property": ["r²SCAN single point with band energies, 5 runs (10 atoms, 448 k-points, spin-polarised): from 46 s (bands at 74 k-points) to 88 s (bands at 568 k-points) on 16 vCPUs (AMD EPYC), summing to 5.3 min.", "BoltzTraP2, band interpolation and Boltzmann transport, 3 runs (10 atoms, 6 bands): from 3 s (74 irreducible k-points) to 5 s (568 irreducible k-points) on 4 vCPUs (AMD EPYC), summing to 12 s.", "Together these used 85 vCPU-minutes."]}}